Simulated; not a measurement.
{"formula": "Y4GeO8", "space_group": "Pnma", "property": "point defect", "of": {"defect": "Ge on Y's site", "site": ["Y", "8d", 0.0975, 0.0067, 0.531]}, "method": {"name": "r²SCAN supercell at one k-point, searched from several starting structures in PBEsol, corrected for its size, and set against HSE06's band edges", "program": "VASP 6.6.1, with our DFT code for the band edges and the permittivity, and pydefect 0.10.1 for the correction"}, "notes": ["The remaining notes are on the crystal's structure and ground state.", "The gap in r²SCAN is typically 20 to 30% too narrow, by our tests."], "caution": "Some of these results are doubtful; see the notes after them.", "structure": {"cell": {"a": 18.201, "b": 7.098, "c": 5.438}, "sites": [["Y", "4c", 0.0202, 0.25, 0.0251], ["Y", "4c", 0.2157, 0.25, 0.0289], ["Y", "8d", 0.0975, 0.0067, 0.531], ["Ge", "4c", 0.3205, 0.25, 0.491], ["O", "4c", 0.1215, 0.25, 0.2767], ["O", "4c", 0.1214, 0.25, 0.7764], ["O", "4c", 0.3356, 0.25, 0.8132], ["O", "4c", 0.4016, 0.25, 0.3114], ["O", "8d", 0.0095, 0.5258, 0.2575], ["O", "8d", 0.2261, 0.5557, 0.8645]], "relaxed_in": "r²SCAN", "starting_structure": "a guess, made by putting other elements into another crystal's structure, and relaxing or resizing it with learned potentials"}, "values": {"host_band_gap_eV": 5.0, "stable_charges": [1, -1], "transition_levels": [{"charges": "+1/-1", "above_valence_band_eV": 3.01, "below_conduction_band_eV": 1.99}], "formation_energy_with_fermi_level_at_valence_band_top_eV": {"+1": -1.23, "0": 1.96, "-1": 4.79}, "formation_energy_with_fermi_level_in_mid_gap_eV": 1.27, "growth_for_these_energies": {"favours_the_defect": "most", "chemical_potentials_from_elements_at_0_K_eV": {"Ge": 0.0, "Y": -5.18}, "in_equilibrium_with": ["elemental Ge", "solid Y₂GeO₅ from the Materials Project"]}, "opposite_growth": {"chemical_potentials_from_elements_at_0_K_eV": {"Ge": -3.88, "Y": -8.03}, "in_equilibrium_with": ["O₂ gas at 1000 K and 1 bar", "solid Y₂O₃ from the Materials Project"], "adds_to_formation_energy_eV": 1.03}, "capture_of_a_carrier": {"charge_before": -1, "captures": "hole", "zero_phonon_line_eV": 2.83, "relaxation_energy_eV": 1.39, "mean_phonon_energy_meV": 52, "huang_rhys_factor": 26.9, "classical_barrier_to_nonradiative_capture_eV": 0.37, "emission_peak_if_radiative_eV": 1.44, "emission_width_at_300_K_eV": 0.72}}, "ground_state": {"method": "r²SCAN", "program": "our DFT code", "energy_above_hull_meV_per_atom": 0, "magnetic_order": "none"}, "notes_on_the_results": {"notes": ["Charges from +1 to −1 were calculated, in a supercell of 104 atoms whose images lie 8.9 Å apart. There, at one mean-value k-point, away from Γ, VASP relaxed 13 defect structures with PBEsol, and then, with r²SCAN, the best at each charge that the defect held. A relaxation stops, often at its first step in the second functional, once it is predicted to gain under 4 meV more in the first or 8 meV in the second, and that gain is counted. One that runs out of steps may have up to 50 meV left. The size correction (after Kumagai and Oba) uses a static permittivity of 11.3 to 15.3 by axis. Of three sites it is on the one that is lowest at a charge of +1, by 0.41 and 1.33 eV in PBEsol. Its other charges were started only there, and on another site its levels may differ.", "Aligned by the mean electrostatic potential, HSE06's valence-band top lies 0.72 eV below r²SCAN's, and its conduction-band bottom 0.29 eV above r²SCAN's, whose gap is 3.99 eV with the supercell's settings. Unless it is said below, a deep level stays put while those edges move, so its depth changes by that edge's shift.", "The level (+1/−1) takes more than one electron at once (negative U), and there the charge 0 lies 0.18 eV higher.", "At a charge of +1, it has 5 O at 1.85 to 1.97 Å, where Y had 6 O at 2.20 to 2.49 Å (of which 1 O is now 3.21 Å away), and lies 0.6 Å off the site. At a charge of −1, it has 4 O at 2.05 to 2.22 Å, where Y had 6 O at 2.20 to 2.49 Å (of which 2 O are now 2.78 to 3.00 Å away).", "At a charge of −1 the defect can capture a hole from the valence-band top, which frees 2.83 eV. The atoms then move, by 4.3 amu^½ Å in mass-weighted distance, and give 1.39 eV to phonons, so the emission peaks at 1.44 eV. Of that relaxation, 0.24 eV is the correction for the cell's size, mostly for the ions' polarisation beyond it. The motion and its forces are only those within the cell. By the forces that set off that motion, the phonons' mean energy is 52 meV, and so the Huang–Rhys factor is 27. That makes the band 0.63 eV wide at half its height in the cold, and 0.72 eV at 300 K. The two states' parabolas cross 0.37 eV up, which is the classical barrier to capture without light. Any error in HSE06's gap passes into these energies. This capture is at the level (0/−1), 2.83 eV above the valence-band top and 2.17 eV below the conduction-band bottom. That isn't among the levels above, since the state at a charge of 0 misses being stable by 0.18 eV where it comes nearest. In that state, with one unpaired electron and 45% of the atoms' spin on one Ge, it has 5 O at 1.93 to 2.52 Å, where Y had 6 O at 2.20 to 2.49 Å (of which 1 O is now 3.08 Å away), and lies 0.4 Å off the site. Stiff modes rule the phonons' mean energy, so the Huang–Rhys factor is a lower bound. The hole is taken from its band's edge, though by this method it first traps itself in this crystal, by 0.85 eV, which would lower the zero-phonon line by as much. In our tests in GaN, this method's emission peaks were 0.15 to 0.9 eV too low.", "O₂ is taken as no richer than at 1000 K and 1 bar, and all else is at 0 K. With the Fermi level less than 1.23 eV above the valence-band top, or less than 0.21 eV below the conduction-band bottom, its energy is below zero, so it would form until it had pushed the Fermi level back.", "Only the nearest neighbours are listed, so longer bonds may be left out. HSE06 often makes so wide a gap too narrow, by a few tenths of an eV or, in the widest, by over 2 eV, so levels may lie further from one edge or both than is given, and one just inside the true gap may be missed. The edges' error also passes into the formation energies of charged states, and of those with a shallow or localised carrier."], "on_the_method": {"known_error": "This sort of defect wasn't checked systematically, but donors' levels deeper than 0.1 eV were 0.4 eV from measured ones on average, and anion vacancies' 0.6 eV; formation energies were 0.5 eV off for Schottky and Frenkel pairs, nearly all in halides, and a like calculation of neutral oxygen vacancies was 0.8 eV off."}}, "run_times": {"this_property": ["Our DFT code, r²SCAN single point (52 atoms, 16 k-points): 28 s on 4 vCPUs (Intel Xeon).", "Our DFT code, HSE06 single point with band energies (52 atoms, 12 k-points, bands at 1 k-point): 2.0 min on 32 vCPUs (AMD EPYC).", "Our DFT code, r²SCAN single point with band energies (52 atoms, 24 k-points, bands at 4 k-points): 14 s on 16 vCPUs (AMD EPYC).", "Our DFT code, r²SCAN DFPT Γ-point phonons, permittivity and Born charges with their ground state (52 atoms, 16 k-points, further k-points of its own for the field's response): 5.3 min on 16 vCPUs (Intel Xeon).", "pydefect, finite-size charge corrections, 13 runs: 2 to 7 s each on 4 vCPUs, summing to 38 s.", "Its runs, timed or not, include those on the perfect crystal, and any on an element, but not those behind its hull of competing phases."]}}